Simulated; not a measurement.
{"formula": "Ag2TeS3", "space_group": "Cc", "property": "point defect", "of": {"defect": "F on S's site", "site": ["S", "4a", 0.2598, 0.4601, 0.6801]}, "method": {"name": "HSE06 supercell at one k-point, with the atoms held where r²SCAN left them after a search in PBEsol, and corrected for its size", "program": "VASP 6.6.1, with our DFT code for the band gap and the permittivities, and pydefect 0.10.1 for the correction"}, "notes": ["Only the nearest neighbours are listed, so longer bonds may be left out.", "The remaining notes are on the crystal's structure and ground state.", "r²SCAN puts Cu's and Ag's filled d levels too high, so such a compound's gap is typically 0.6 to 1.1 eV too narrow, and can close."], "structure": {"cell": {"a": 6.832, "b": 11.562, "c": 7.987, "beta": 115.79}, "sites": [["Ag", "4a", 0, 0.0499, 0], ["Ag", "4a", 0.004, 0.2808, 0.455], ["Te", "4a", 0.0149, 0.3954, 0.9857], ["S", "4a", 0.2308, 0.2287, 0.1007], ["S", "4a", 0.2598, 0.4601, 0.6801], ["S", "4a", 0.281, 0.128, 0.6375]], "relaxed_in": "r²SCAN", "starting_structure": "a measured one from the Crystallography Open Database"}, "values": {"host_band_gap_eV": 2.27, "stable_charges": [1, -1], "transition_levels": [{"charges": "+1/-1", "above_valence_band_eV": 1.39, "below_conduction_band_eV": 0.88}]}, "ground_state": {"method": "r²SCAN", "program": "our DFT code", "energy_above_hull_meV_per_atom": 0, "magnetic_order": "none"}, "notes_on_the_results": {"notes": ["Charges from +1 to −1 were calculated, in a supercell of 48 atoms whose images lie 11.4 Å apart. There, at one mean-value k-point, away from Γ, VASP relaxed 13 defect structures with PBEsol, and then, with r²SCAN, the best at each charge that the defect held. A relaxation stops, often at its first step in the second functional, once it is predicted to gain under 4 meV more in the first or 8 meV in the second, and that gain is counted. One that runs out of steps may have up to 50 meV left. The size correction (after Kumagai and Oba) uses a static permittivity of 10.0 to 14.6 by axis. Of three sites it is on the one that is lowest at a charge of +1, by 0.04 and 0.11 eV in PBEsol. Its other charges were started only there, and on another site its levels may differ.", "VASP then ran HSE06 on three of the defect's structures and on the perfect cell, with the atoms held. Those are the states that were stable in r²SCAN or might become so, and the hybrid hasn't tested any other charge. The valence-band top is the perfect cell's highest level, moved by r²SCAN's step from its k-point to the true top, and the gap of 2.3 eV is HSE06's by our DFT code. These values leave out spin–orbit coupling, which narrows the ground state's gap by 0.04 eV.", "As the Fermi level rises through the gap, the defect's charge goes from +1 to −1. (+1/−1) lies 1.39 eV above the valence-band top and 0.88 eV below the conduction-band bottom. It takes more than one electron at once (negative U), and there the charge 0 lies 0.18 eV higher.", "Counting from the valence-band top, the study from r²SCAN's energies, in the same gap, has (+1/−1) at 1.25 eV.", "At a charge of +1, it has 1 Te at 1.97 Å, where S had 1 Te at 2.40 Å and 3 Ag at 2.58 to 2.80 Å (of which 3 Ag are now 3.08 to 3.56 Å away), and lies 0.7 Å off the site. At a charge of −1, it has 2 Ag at 2.38 Å and 1 Te at 2.39 Å, where S had 1 Te at 2.40 Å and 3 Ag at 2.58 to 2.80 Å (of which 1 Ag is now 3.45 Å away), and lies 1.0 Å off the site, and one Ag atom has moved 0.8 Å off its site."], "on_the_method": {"known_error": "Twenty donors' levels were 0.13 eV from measured ones on average, but the eight deeper than 0.1 eV were 0.3 off and the worst 1.2."}}, "run_times": {"this_property": ["Our DFT code, r²SCAN single point (12 atoms, 36 k-points): 12 s on 4 vCPUs (Intel Xeon).", "Our DFT code, HSE06 single point with band energies (12 atoms, 36 k-points, bands at 3 k-points): 1.9 min on 16 vCPUs (Intel Xeon).", "Our DFT code, r²SCAN single point with band energies (12 atoms, 84 k-points, bands at 4 k-points): 25 s on 4 vCPUs (Intel Xeon).", "Our DFT code, r²SCAN DFPT Γ-point phonons, permittivity and Born charges with their ground state (12 atoms, 63 k-points, further k-points of its own for the field's response): 84 s on 16 vCPUs (AMD EPYC).", "pydefect, finite-size charge corrections, 14 runs: 2 to 3 s each on 4 vCPUs, summing to 40 s.", "Its runs, timed or not, include those on the perfect crystal, and the semilocal search for the defect's structures."]}}